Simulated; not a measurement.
{"material": "I4/mmm TiH₂(112) on Fm-3m TiC(100)", "family": "joints between two conductors", "design": {"substrate": "TiC", "film": "TiH2", "fit": 1}, "method": "One abrupt interface between two stoichiometric slabs in vacuum, at 0 K, with the film strained to the substrate. Indices are on the axes of each space group's standard setting. Each crystal was relaxed beforehand in r²SCAN+rVV10 in VASP. The learned potential PET-MAD ranked its faces and endings, and with D3 chose the arrangement, and but for magnetic metals and some other magnets set the film's thinning and inner displacements and each slab's far face, which DFT holds as they are. r²SCAN+rVV10 in our DFT code (PAW, 480 eV, dipole correction) relaxed up to 6 Å on each side of the interface, and the same atoms of each slab alone, for up to three pairs of endings. The values are those of the pair with the highest work of separation less the cost of its two cuts, which is the potential's less what the bare slabs gain in DFT.", "check_against_measurements": {"summary": "The works were compared with published values for 30 pairs. The 6 pairs of solid elements, whose values rest on estimated surface energies, were 0.27 J/m² off (root mean square), but the 24 of a metal on a carbide, nitride or boride, mostly measured as liquid drops and then raised by 28% (the median by which the solid metals' calculated surface energies exceed their liquids' measured surface tensions), were 1.3 J/m² too high on average, and their differences hardly beat predicting none (1.15 against 1.26 J/m²). The work functions of 41 faces, nearly all of elements, were 0.31 eV off, and 0.11 eV too low on average. Works between other compounds, and the distance, are unchecked. About a fifth of the library was added after this comparison: most of its magnets, ordered alloys and semimetals, every crystal of over 24 atoms, and those with Pr, Nd or a noble gas.", "properties": {"work of separation": {"bar": "missed, with an error in a change of 1.18 J/m², against a bar of 0.45 and 1.44 for predicting no change", "least_change_taken_as_resolved": "1.45 J/m²"}, "contact potential": {"bar": "missed, with an error in a change of 0.41 eV, against a bar of 0.30 and 0.82 for predicting no change", "least_change_taken_as_resolved": "0.45 eV"}}}, "warnings": ["Nothing tests how far the two crystals would react in time, or whether this interface could be grown. Other faces, endings or oxygen contents can give very different values."], "substrate": {"formula": "TiC", "space_group": "Fm-3m", "lattice_lengths_A": [4.326, 4.326, 4.326], "face": "(100)", "cells_in_the_ending": 1, "outer_planes_before_relaxing": "TiC, TiC at 2.2 Å", "on_the_relaxed_bare_face": "each element's outermost atom lies at a depth of 0.0 Å for C and 0.1 Å for Ti", "bare_work_function_eV": 4.56}, "film": {"formula": "TiH2", "space_group": "I4/mmm", "lattice_lengths_A": [3.194, 3.194, 4.168], "face": "(112)", "cells_in_the_ending": 1, "outer_planes_before_relaxing": "TiH₂, TiH₂ at 1.5 Å", "on_the_relaxed_bare_face": "each element's outermost atom lies at a depth of 0.0 Å for H and 0.4 Å for Ti", "note": "The lattice lengths are the unstrained crystal's, and the bare levels the strained film's.", "bare_work_function_eV": 3.36}, "fit": "2 cells of TiH₂(112) on 3 of TiC(100), with [11-1] along [011], in 28.1 Å² and 78 atoms; the film is strained by +1.6% and −0.5% in the plane and −1.6% along its normal", "values": {"work_of_separation_J_per_m2": 2.98, "shortest_distance_across_A": 2.05, "contact_potential_eV": -1.2}, "standard_errors": {}, "definitions": {"work_of_separation_J_per_m2": "The energy to part the interface into two relaxed slabs, with the film still strained.", "shortest_distance_across_A": "The shortest distance between an atom of the substrate and one of the film.", "contact_potential_eV": "The film's work function less the substrate's, on the bare faces that join."}, "search": ["the learned potential PET-MAD, with D3's dispersion, relaxed 32 placings, and has a work of separation of 3.40 J/m² for this one", "TiC ends, before relaxing and in one cell of its face, in TiC, TiC at 2.2 Å", "TiH₂ ends, before relaxing and in one cell of its face, in TiH₂, TiH₂ at 1.5 Å"], "other_endings": [], "bonding": "shortest distance across 2.05 Å (H–Ti, the film's atom first); contacts within 1.17 times their covalent radii and 0.7 Å of both atoms' shortest: H–Ti 14.2 per nm² at 2.05–2.21 Å, Ti–C 7.1 per nm² at 2.07 Å", "structure": {"cell_A": [[3.059, 0.0, 0.0], [0.0, 9.177, 0.0], [0.0, 0.0, 35.84]], "symbols": "Ti C Ti C Ti C Ti C Ti C Ti C Ti C Ti C Ti C Ti C Ti C Ti C Ti C Ti C Ti C Ti C Ti C Ti C Ti H H Ti H H Ti H H Ti H H Ti H H Ti H H Ti H H Ti H H Ti H H Ti H H Ti H H Ti H H Ti H H Ti H H", "substrate_atoms": 36, "positions_from_the_learned_potential_A": [[1.53, 1.53, 7.03], [3.06, 0.0, 6.93], [3.06, 0.0, 9.12], [1.53, 1.53, 9.1], [1.53, 1.53, 11.26], [3.06, 9.18, 11.26], [3.06, 0.02, 13.41], [1.53, 1.54, 13.44], [1.53, 1.55, 15.6], [0.0, 0.01, 15.55], [0.0, 9.1, 17.58], [1.53, 1.49, 17.84], [1.53, 4.59, 7.03], [3.06, 3.06, 6.93], [3.06, 3.06, 9.12], [1.53, 4.59, 9.1], [1.53, 4.59, 11.26], [3.06, 3.06, 11.26], [3.06, 3.06, 13.44], [1.53, 4.58, 13.44], [1.53, 4.57, 15.6], [0.0, 3.06, 15.67], [0.0, 3.06, 17.8], [1.53, 4.62, 17.84], [1.53, 7.65, 7.03], [3.06, 6.12, 6.93], [3.06, 6.12, 9.12], [1.53, 7.65, 9.1], [1.53, 7.65, 11.26], [3.06, 6.12, 11.26], [3.06, 6.1, 13.41], [1.53, 7.65, 13.41], [1.53, 7.65, 15.5], [3.06, 6.1, 15.55], [3.06, 6.2, 17.59], [1.53, 7.65, 17.68], [1.74, 0.77, 28.49], [0.21, 8.85, 28.91], [0.21, 6.45, 28.91], [0.19, 7.65, 27.36], [1.72, 6.58, 27.2], [1.73, 8.72, 27.2], [1.69, 0.77, 25.76], [0.16, 8.78, 25.78], [0.16, 6.52, 25.78], [0.08, 7.65, 24.27], [1.61, 6.51, 24.27], [1.61, 8.79, 24.27], [1.56, 0.7, 22.76], [0.03, 8.73, 22.67], [0.04, 6.57, 22.67], [0.01, 7.65, 21.05], [1.54, 6.5, 21.14], [1.54, 8.79, 21.14], [1.53, 1.03, 19.82], [0.0, 9.07, 19.65], [0.0, 6.22, 19.65], [1.74, 5.35, 28.49], [0.21, 4.26, 28.91], [0.21, 1.86, 28.91], [0.19, 3.06, 27.36], [1.72, 1.99, 27.2], [1.73, 4.13, 27.2], [1.69, 5.36, 25.76], [0.16, 4.19, 25.78], [0.16, 1.93, 25.78], [0.08, 3.06, 24.27], [1.61, 1.92, 24.27], [1.61, 4.2, 24.27], [1.56, 5.42, 22.76], [0.03, 4.28, 22.82], [0.03, 1.84, 22.83], [0.01, 3.06, 21.38], [1.54, 1.98, 21.39], [1.54, 4.13, 21.4], [1.53, 5.08, 19.82], [0.0, 4.01, 19.82], [0.0, 2.1, 19.82]], "relaxed_positions_A": [[1.53, 1.53, 7.03], [3.06, 0.0, 6.93], [3.06, 0.0, 9.12], [1.53, 1.53, 9.1], [1.53, 1.53, 11.26], [3.06, 9.18, 11.26], [3.06, 0.02, 13.4], [1.53, 1.54, 13.44], [1.53, 1.55, 15.59], [-0.0, 0.01, 15.56], [-0.0, 9.11, 17.59], [1.53, 1.48, 17.83], [1.53, 4.59, 7.03], [3.06, 3.06, 6.93], [3.06, 3.06, 9.12], [1.53, 4.59, 9.1], [1.53, 4.59, 11.26], [3.06, 3.06, 11.26], [3.06, 3.06, 13.44], [1.53, 4.58, 13.44], [1.53, 4.57, 15.59], [-0.0, 3.06, 15.66], [-0.0, 3.06, 17.83], [1.53, 4.64, 17.83], [1.53, 7.65, 7.03], [3.06, 6.12, 6.93], [3.06, 6.12, 9.12], [1.53, 7.65, 9.1], [1.53, 7.65, 11.26], [3.06, 6.12, 11.26], [3.06, 6.1, 13.4], [1.53, 7.65, 13.41], [1.53, 7.65, 15.48], [3.06, 6.11, 15.56], [3.06, 6.19, 17.59], [1.53, 7.65, 17.72], [1.75, 0.76, 28.6], [0.22, 8.84, 29.03], [0.22, 6.45, 29.03], [0.2, 7.65, 27.48], [1.73, 6.57, 27.32], [1.73, 8.72, 27.32], [1.7, 0.76, 25.88], [0.17, 8.78, 25.9], [0.17, 6.51, 25.9], [0.09, 7.65, 24.39], [1.62, 6.51, 24.39], [1.62, 8.79, 24.39], [1.57, 0.74, 22.88], [0.04, 8.74, 22.79], [0.04, 6.55, 22.79], [0.01, 7.65, 21.16], [1.54, 6.5, 21.21], [1.54, 8.8, 21.21], [1.53, 1.0, 19.85], [-0.0, 9.03, 19.64], [-0.0, 6.26, 19.64], [1.75, 5.35, 28.6], [0.22, 4.25, 29.03], [0.22, 1.86, 29.03], [0.2, 3.06, 27.48], [1.73, 1.99, 27.32], [1.73, 4.13, 27.32], [1.7, 5.35, 25.88], [0.17, 4.19, 25.9], [0.17, 1.93, 25.9], [0.09, 3.06, 24.39], [1.62, 1.92, 24.39], [1.62, 4.2, 24.39], [1.57, 5.38, 22.88], [0.04, 4.23, 22.89], [0.04, 1.89, 22.89], [0.01, 3.06, 21.36], [1.55, 1.97, 21.43], [1.55, 4.15, 21.43], [1.53, 5.12, 19.85], [0.0, 4.04, 19.81], [0.0, 2.08, 19.81]], "largest_force_eV_per_A": 0.025}, "run_times": ["structure search with the learned potential PET-MAD and D3 (78 atoms): 117 s on 16 vCPUs (AMD EPYC).", "r²SCAN+rVV10 relaxation of a slab in our DFT code, 3 runs (36 to 78 atoms): 24 to 76 s each on 16 vCPUs (AMD EPYC).", "r²SCAN+rVV10 single point of a slab in our DFT code, 3 runs (36 to 78 atoms): 15 to 65 s each on 16 vCPUs (AMD EPYC)."]}